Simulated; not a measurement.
{"material": "amorphous Y₁O₀.₉₁N₀.₃₉ on 4H-SiC", "family": "amorphous insulators on GaN and silicon carbide", "design": {"channel": "4H-SiC", "host": "Y", "guest": null, "share": 0.5, "nitrogen": 0.3}, "what": "one cell of amorphous Y₁O₀.₉₁N₀.₃₉", "formula": "Y43N17O39", "method": "Quenched from the melt with the learned potential PET-MAD, which also gave the vibrations, and relaxed with its cell in r²SCAN (our DFT code). The gap with vibrations is from one snapshot, so its difference from the gap at rest is noisy. A gap is at Γ. It passes over one filled level for every 20 anions, and up to as many empty ones that are spread over fewer than ten atoms. The optical permittivity is from r²SCAN in VASP.", "check_against_measurements": {"summary": "Barriers for holes were compared with 18 photoemission values from three groups, mostly of simple oxides on GaN. A change of insulator within one group's values was 0.63 eV off, against 1.03 eV for predicting no change, but among the metal oxides alone it was hardly better than predicting no change. Barriers for electrons failed the same check (1.6 eV off, no better than no change), and oxynitrides, the interface's own dipole and the other properties are unchecked.", "properties": {"barrier for holes": {"bar": "missed, with an error in a change of 0.63 eV, where 0.5 was allowed and predicting no change gives 1.03", "least_change_taken_as_resolved": "0.65 eV"}}, "failed": {"barrier for electrons": "an error in a change of 1.63 eV, against a bar of 0.50 and 1.60 for predicting no change"}}, "known_limit": "Against 12 measured cases on GaN and SiC, ten of this method's conduction edges were within about 0.8 eV, as often high as low. MgO's was about 3 eV too low, and that of an oxide of Al and Ti 1.5 eV too high. So a change in the barrier for electrons between insulators was no better than predicting none.", "caveats": ["By our own rule, a cell is partly crystallised if its cations' strongest Bragg peak is over half a perfect crystal's. Glassy ones have 0.15 to 0.4 of it, and some lie between.", "The hybrid's gaps of these glasses can miss those of real films by about 2 eV either way. Silica's is 9.9 eV against a measured 8.9 (Afanas'ev and Stesmans, 2000), and MgO's barriers on GaN are 2.3 eV for holes and 0.1 for electrons, against a measured 1.2 and 2.8 (Supardan and colleagues, 2019)."], "quench_ps": 13.8, "partly_crystallised": true, "density_g_cm3": 4.826, "optical_permittivity_zz": 4.609, "gap_ev": {"r2scan": 2.416, "hse06": 3.122, "dielectric_dependent_pbe0": 3.602, "dielectric_dependent_pbe0_with_vibrations": 3.474}, "cations": {"Y": {"anions_around": 5.674, "median_bond_angstrom": 2.303}}, "largest_force_left_ev_angstrom": 0.035, "structure_from_learned_potential": {"lattice_angstrom": [[11.748, 0.0, 0.0], [0.0, 11.748, 0.0], [0.0, 0.0, 11.748]], "sites_fractional": [["Y", 0.1684, 0.8554, 0.4456], ["Y", 0.9383, 0.8547, 0.6763], ["Y", 0.9661, 0.3196, 0.32], ["Y", 0.4208, 0.2318, 0.8197], ["Y", 0.0292, 0.1227, 0.0999], ["O", 0.8801, 0.1525, 0.2464], ["O", 0.8239, 0.6911, 0.6008], ["Y", 0.9445, 0.0416, 0.3932], ["O", 0.0735, 0.2715, 0.6984], ["O", 0.41, 0.8532, 0.214], ["O", 0.7862, 0.3595, 0.3943], ["N", 0.6461, 0.642, 0.3009], ["O", 0.6753, 0.4441, 0.1238], ["Y", 0.4997, 0.2177, 0.1215], ["O", 0.1857, 0.7969, 0.0566], ["N", 0.4659, 0.863, 0.9695], ["O", 0.6512, 0.8887, 0.2589], ["O", 0.1937, 0.5429, 0.1389], ["Y", 0.385, 0.7216, 0.8838], ["N", 0.5057, 0.0466, 0.7079], ["Y", 0.9049, 0.3796, 0.0086], ["O", 0.4041, 0.3769, 0.1616], ["Y", 0.8613, 0.5765, 0.7744], ["O", 0.2662, 0.0239, 0.4975], ["Y", 0.7026, 0.1962, 0.3779], ["N", 0.04, 0.0121, 0.762], ["Y", 0.7486, 0.7803, 0.3833], ["Y", 0.1387, 0.1686, 0.8552], ["O", 0.6067, 0.829, 0.5081], ["O", 0.1052, 0.9902, 0.2867], ["Y", 0.5078, 0.9938, 0.3118], ["O", 0.929, 0.4453, 0.183], ["O", 0.1457, 0.738, 0.301], ["Y", 0.4098, 0.1861, 0.5464], ["N", 0.4645, 0.1196, 0.9729], ["Y", 0.1581, 0.3484, 0.5311], ["Y", 0.7758, 0.0002, 0.1667], ["Y", 0.3383, 0.4577, 0.9933], ["O", 0.2596, 0.841, 0.7944], ["N", 0.9376, 0.9518, 0.0522], ["Y", 0.891, 0.2982, 0.7345], ["O", 0.7954, 0.0887, 0.4989], ["O", 0.8774, 0.892, 0.2987], ["Y", 0.347, 0.9823, 0.0591], ["Y", 0.8241, 0.8264, 0.9428], ["Y", 0.1125, 0.0911, 0.6096], ["Y", 0.2258, 0.1333, 0.3277], ["O", 0.0872, 0.744, 0.5788], ["Y", 0.5752, 0.7877, 0.1094], ["N", 0.089, 0.4536, 0.3892], ["N", 0.2427, 0.5832, 0.8757], ["Y", 0.2577, 0.4064, 0.2815], ["O", 0.2771, 0.1277, 0.7085], ["O", 0.9961, 0.4981, 0.8962], ["O", 0.3799, 0.0977, 0.2132], ["N", 0.4466, 0.6832, 0.7025], ["O", 0.6725, 0.5854, 0.7822], ["Y", 0.643, 0.4992, 0.9475], ["Y", 0.7908, 0.5843, 0.184], ["Y", 0.1027, 0.9003, 0.8968], ["N", 0.8941, 0.4544, 0.6332], ["N", 0.9864, 0.2316, 0.9501], ["O", 0.1281, 0.2533, 0.2187], ["O", 0.3243, 0.7911, 0.5259], ["O", 0.4514, 0.6201, 0.0758], ["Y", 0.0453, 0.5811, 0.2576], ["Y", 0.4725, 0.6834, 0.4678], ["Y", 0.0162, 0.5798, 0.5319], ["Y", 0.6464, 0.7383, 0.6805], ["O", 0.1782, 0.0509, 0.9985], ["N", 0.1706, 0.5132, 0.6274], ["O", 0.0228, 0.9484, 0.5266], ["Y", 0.5785, 0.9848, 0.883], ["N", 0.4905, 0.4138, 0.8886], ["N", 0.5543, 0.1074, 0.4553], ["O", 0.9556, 0.6815, 0.1216], ["O", 0.6302, 0.1242, 0.218], ["N", 0.2977, 0.2836, 0.4214], ["Y", 0.6484, 0.0054, 0.5918], ["Y", 0.5044, 0.4939, 0.7063], ["Y", 0.0281, 0.849, 0.1814], ["Y", 0.2407, 0.6813, 0.6741], ["N", 0.7378, 0.8858, 0.7618], ["O", 0.7903, 0.4003, 0.8638], ["O", 0.8834, 0.6202, 0.3707], ["O", 0.4532, 0.3235, 0.6563], ["N", 0.9779, 0.7495, 0.8421], ["O", 0.2584, 0.3168, 0.8873], ["Y", 0.5237, 0.5187, 0.2214], ["Y", 0.3528, 0.9453, 0.6675], ["O", 0.6879, 0.9239, 0.027], ["Y", 0.7603, 0.5146, 0.4886], ["Y", 0.2983, 0.7039, 0.1899], ["Y", 0.0877, 0.6425, 0.9772], ["Y", 0.1443, 0.4391, 0.7945], ["O", 0.3789, 0.5827, 0.3264], ["O", 0.5894, 0.5567, 0.5444], ["O", 0.051, 0.1941, 0.4528], ["O", 0.719, 0.6741, 0.028]]}, "structure_after_r2scan": {"lattice_angstrom": [[11.53, 0.01, 0.509], [0.01, 11.885, -0.266], [0.509, -0.266, 11.794]], "sites_fractional": [["Y", 0.186, 0.873, 0.4438], ["Y", 0.9627, 0.8634, 0.6899], ["Y", 0.9562, 0.3225, 0.3013], ["Y", 0.4352, 0.2271, 0.8202], ["Y", 0.0388, 0.1118, 0.1178], ["O", 0.8711, 0.1473, 0.2688], ["O", 0.8612, 0.6702, 0.6059], ["Y", 0.936, 0.0474, 0.4109], ["O", 0.0525, 0.2652, 0.7075], ["O", 0.3933, 0.8609, 0.2185], ["O", 0.7623, 0.366, 0.3615], ["N", 0.6351, 0.657, 0.2632], ["O", 0.6772, 0.4355, 0.1018], ["Y", 0.5045, 0.221, 0.126], ["O", 0.1845, 0.7888, 0.0663], ["N", 0.4728, 0.8561, 0.9693], ["O", 0.6379, 0.8953, 0.2601], ["O", 0.2023, 0.5409, 0.1442], ["Y", 0.391, 0.7137, 0.881], ["N", 0.5107, 0.0329, 0.7257], ["Y", 0.8927, 0.3606, 0.9955], ["O", 0.3996, 0.3777, 0.1639], ["Y", 0.895, 0.538, 0.742], ["O", 0.2686, 0.0439, 0.4821], ["Y", 0.6969, 0.2004, 0.3825], ["N", 0.0839, 0.0023, 0.7627], ["Y", 0.7329, 0.779, 0.3643], ["Y", 0.1344, 0.167, 0.864], ["O", 0.6231, 0.8192, 0.5238], ["O", 0.1032, 0.9956, 0.2898], ["Y", 0.4903, 0.0028, 0.3151], ["O", 0.9279, 0.4404, 0.1652], ["O", 0.128, 0.7316, 0.3218], ["Y", 0.3939, 0.2042, 0.5435], ["N", 0.4781, 0.1205, 0.9764], ["Y", 0.0918, 0.3688, 0.5359], ["Y", 0.7733, 0.0007, 0.1711], ["Y", 0.3349, 0.4539, 0.9977], ["O", 0.2748, 0.8342, 0.8089], ["N", 0.9497, 0.9407, 0.062], ["Y", 0.8559, 0.2644, 0.6825], ["O", 0.7887, 0.1301, 0.537], ["O", 0.8645, 0.9041, 0.3102], ["Y", 0.3524, 0.9848, 0.0642], ["Y", 0.8345, 0.8111, 0.9463], ["Y", 0.1204, 0.1047, 0.6099], ["Y", 0.2143, 0.1515, 0.335], ["O", 0.1087, 0.7656, 0.5784], ["Y", 0.5741, 0.7845, 0.1111], ["N", 0.0671, 0.4648, 0.3798], ["N", 0.246, 0.5738, 0.8754], ["Y", 0.2593, 0.4258, 0.3039], ["O", 0.2879, 0.1443, 0.703], ["O", 0.9987, 0.4859, 0.8963], ["O", 0.3766, 0.1073, 0.2173], ["N", 0.429, 0.6579, 0.6878], ["O", 0.6894, 0.5738, 0.7663], ["Y", 0.6537, 0.4895, 0.928], ["Y", 0.7856, 0.5802, 0.1612], ["Y", 0.1126, 0.9004, 0.9141], ["N", 0.882, 0.4125, 0.594], ["N", 0.9851, 0.2115, 0.9842], ["O", 0.1218, 0.251, 0.2229], ["O", 0.3397, 0.825, 0.5334], ["O", 0.4452, 0.6209, 0.0784], ["Y", 0.0355, 0.5747, 0.2385], ["Y", 0.4688, 0.6882, 0.4971], ["Y", 0.0248, 0.6292, 0.4988], ["Y", 0.6844, 0.7303, 0.6769], ["O", 0.1913, 0.0538, 0.9989], ["N", 0.1048, 0.5312, 0.6466], ["O", 0.0241, 0.9606, 0.5325], ["Y", 0.5935, 0.9762, 0.8875], ["N", 0.4945, 0.4161, 0.8801], ["N", 0.5464, 0.1017, 0.4628], ["O", 0.9486, 0.6842, 0.1196], ["O", 0.6265, 0.1301, 0.2245], ["N", 0.2711, 0.3034, 0.4434], ["Y", 0.6392, 0.0075, 0.5861], ["Y", 0.5226, 0.4888, 0.6959], ["Y", 0.0231, 0.8459, 0.1951], ["Y", 0.2186, 0.6847, 0.6965], ["N", 0.765, 0.8721, 0.7711], ["O", 0.7969, 0.3732, 0.8369], ["O", 0.8702, 0.6328, 0.3579], ["O", 0.4795, 0.3157, 0.6534], ["N", 0.0097, 0.7504, 0.8422], ["O", 0.2609, 0.3116, 0.89], ["Y", 0.5177, 0.5226, 0.2132], ["Y", 0.3442, 0.9562, 0.6842], ["O", 0.6959, 0.9171, 0.0312], ["Y", 0.7781, 0.5078, 0.4746], ["Y", 0.2936, 0.7047, 0.1931], ["Y", 0.0831, 0.6404, 0.971], ["Y", 0.1566, 0.4297, 0.7939], ["O", 0.3706, 0.5836, 0.3368], ["O", 0.6105, 0.5671, 0.5363], ["O", 0.0371, 0.197, 0.4591], ["O", 0.722, 0.6658, 0.0124]]}, "run_times": ["r²SCAN and HSE06 on the channel's crystal in our DFT code (8 atoms): 8 s on 16 vCPUs (Intel Xeon).", "melt, quench and vibrations of the glass with PET-MAD, 6 runs (99 atoms): 997 to 1,136 s each on 4 vCPUs (Intel Xeon).", "r²SCAN relaxation of the glass in our DFT code, 6 runs (99 atoms): 90 to 743 s each on 16 vCPUs (AMD EPYC).", "levels of the glass in our DFT code, once with HSE06 and twice with dielectric-dependent PBE0, 6 runs (99 atoms): 201 to 365 s each on 16 vCPUs (AMD EPYC).", "melt and quench of the insulator on the channel with PET-MAD, 10 runs (273 atoms): 722 to 1,572 s each on 16 vCPUs (AMD EPYC, Intel Xeon).", "r²SCAN relaxation of the stack in our DFT code, 10 runs (369 atoms): 223 to 718 s each on 16 vCPUs (AMD EPYC, Intel Xeon)."]}